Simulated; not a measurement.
{"formula": "Gd2Pd3PtSn2", "space_group": "P3m1", "property": "relaxed structure and formation energy", "method": {"name": "r²SCAN", "program": "dft", "known_error": "On alloys and other crystals with few anions or none in our tests, it missed measured formation enthalpies by 0.05 eV per atom and volumes by 1.5% on average. Its competing phases and elements may have used any of our builds. Put on one zero, their energies agreed within 0.13 meV per atom in nine of ten, but about one magnetic run in fifty ended in another state."}, "notes": ["A learned potential took the relaxation's first steps, and DFT finished it. No distortion of lower symmetry was looked for, except any that an order of spins or orbitals brings, so the crystal may be unstable against one.", "The values with spin–orbit coupling rest on a further run, with no atom moved and the spins started along c. All the others leave it out.", "The hull is built from a list of measured and predicted phases of these elements, in the same method. Most of those were relaxed by a learned potential and then loosely by DFT, which in a few left the potential's cell as it was.", "In our tests the cohesive energies of 22 transition metals missed by 0.4 eV per atom on average, and a compound carries its elements' errors in proportion.", "The states at the Fermi level are averaged over about 0.1 eV.", "A label such as Gd1 counts that element's sites, in the structure's order.", "Our list of phases has no other structure of this formula, so none was compared.", "r²SCAN puts grey tin, the reference for Sn, about 0.1 eV per atom too far below white tin, the metal (against the real difference in Mehl et al., arXiv:2010.07168). So a metal's formation energy can be about 0.1 eV too high for each Sn atom, as our fit to measured intermetallics also finds, with a wide scatter. That changes its energy above the hull only where elemental Sn is a competing phase.", "r²SCAN can choose the wrong magnetic order in a metal."], "caution": "Some of these results are doubtful; see the notes after them.", "values": {"formation_energy_eV_per_atom": -0.917, "energy_above_hull_meV_per_atom": 5, "cohesive_energy_eV_per_atom": 4.99, "band_gap_eV": 0.0, "states_at_fermi_level_per_eV_per_atom": 0.47, "unenhanced_sommerfeld_coefficient_mJ_per_K2_per_mol_of_atoms": 1.11, "density_g_per_cm3": 10.81, "volume_Å3_per_atom": 20.48, "magnetic_order": "ferromagnetic", "kind_of_order_is_decided_in_this_method": false, "net_moment_μB_per_formula_unit": 14.43, "formation_energy_with_spin_orbit_eV_per_atom": -0.909, "band_gap_with_spin_orbit_eV": 0.0, "states_at_fermi_level_with_spin_orbit_per_eV_per_atom": 0.48, "dimensions_of_bonding": 3, "is_polar": true, "nearest_neighbours_Å": {"Pd–Sn": 2.74, "Pt–Sn": 2.74, "Gd–Pd": 3.01, "Gd–Pt": 3.02}, "neighbours": {"Gd1": "3 Pt at 3.02 Å, 5 Pd (2 at 3.04 and 3 at 3.06 Å) and 6 Sn (3 at 3.45 and 3 at 3.51 Å)", "Gd2": "7 Pd (3 at 3.01, 1 at 3.02 and 3 at 3.05 Å), 1 Pt at 3.03 Å and 6 Sn (3 at 3.47 and 3 at 3.49 Å)", "Pd1": "3 Sn at 2.76 Å, 1 Pd at 2.99 Å, 4 Gd (3 at 3.01 and 1 at 3.04 Å) and 3 Pt at 3.07 Å", "Pd2": "3 Sn at 2.74 Å, 4 Pd (1 at 2.99 and 3 at 3.03 Å) and 4 Gd (1 at 3.04 and 3 at 3.05 Å)", "Pd3": "3 Sn at 2.75 Å, 1 Pt at 3.02 Å, 4 Gd (1 at 3.02 and 3 at 3.06 Å) and 3 Pd at 3.03 Å", "Pt": "3 Sn at 2.74 Å, 4 Pd (1 at 3.02 and 3 at 3.07 Å) and 4 Gd (3 at 3.02 and 1 at 3.03 Å)", "Sn1": "3 Pt at 2.74 Å, 3 Pd at 2.76 Å and 6 Gd (3 at 3.45 and 3 at 3.49 Å)", "Sn2": "6 Pd (3 at 2.74 and 3 at 2.75 Å) and 6 Gd (3 at 3.47 and 3 at 3.51 Å)"}, "lowest_mixture_of_other_formulas": [{"formula": "GdPtSn", "space_group": "P-62m", "share_of_atoms": 0.375, "formation_energy_eV_per_atom": -1.136, "structure_is_from": "the Materials Project"}, {"formula": "GdPd2Sn", "space_group": "P6_3/mmc", "share_of_atoms": 0.333, "formation_energy_eV_per_atom": -0.867, "structure_is_by_analogy": true}, {"formula": "GdPd3", "space_group": "Pm-3m", "share_of_atoms": 0.167, "formation_energy_eV_per_atom": -0.851, "structure_is_from": "the Materials Project"}, {"formula": "Pd2Sn", "space_group": "Pnma", "share_of_atoms": 0.125, "formation_energy_eV_per_atom": -0.528, "structure_is_from": "the Materials Project"}], "energy_above_that_mixture_meV_per_atom": 5}, "structure": {"cell": {"a": 4.568, "c": 9.066}, "sites": [["Gd", "1a", 0, 0, 0], ["Gd", "1b", "1/3", "2/3", 0.4966], ["Pd", "1a", 0, 0, 0.3354], ["Pd", "1a", 0, 0, 0.6651], ["Pd", "1b", "1/3", "2/3", 0.8296], ["Pt", "1b", "1/3", "2/3", 0.1625], ["Sn", "1c", "2/3", "1/3", 0.2446], ["Sn", "1c", "2/3", "1/3", 0.745]], "relaxed_in": "r²SCAN", "before_relaxation": {"source": "a calculated one from the Open Quantum Materials Database", "space_group": "P3m1", "cell": {"a": 4.593, "c": 9.056}, "sites": [["Gd", "1a", 0, 0, 0], ["Gd", "1b", "1/3", "2/3", 0.4961], ["Pd", "1a", 0, 0, 0.3352], ["Pd", "1a", 0, 0, 0.6617], ["Pd", "1b", "1/3", "2/3", 0.8316], ["Pt", "1b", "1/3", "2/3", 0.1598], ["Sn", "1c", "2/3", "1/3", 0.2451], ["Sn", "1c", "2/3", "1/3", 0.7453]]}}, "notes_on_the_results": {"notes": ["The formation energy is relative to ferromagnetic hcp Gd, fcc Pd (ferromagnetic in r²SCAN, unlike the real metal; the moments lower that metal by about 10 meV per Pd atom), fcc Pt and grey Sn.", "The magnetic order is undecided, since the lowest states are too close to rank with confidence."]}, "run_times": {"relaxation_and_ground_state": ["The learned potential PET-OMat, first guess at the structure, which DFT may not use (8 atoms): 12 s on 4 vCPUs (AMD EPYC).", "r²SCAN single point, 4 runs (8 atoms, spin-polarised): from 10 s (75 k-points) to 15 s (256 k-points, light settings) on 4 vCPUs (AMD EPYC), summing to 46 s.", "r²SCAN single point, 10 runs (spin-polarised): from 9 s (16 atoms, 128 k-points, light settings) to 97 s (32 atoms, 144 k-points) on 16 vCPUs, summing to 4.7 min.", "r²SCAN relaxation (8 atoms, 243 k-points, spin-polarised, 5 steps): 14 s on 16 vCPUs (AMD EPYC).", "r²SCAN single point with band energies (8 atoms, 576 k-points, bands at 208 k-points, spin-polarised): 20 s on 16 vCPUs (AMD EPYC).", "r²SCAN single point with density of states (8 atoms, 196 k-points, 1,568-point k-mesh for the density of states, spin-polarised): 26 s on 16 vCPUs (Intel Xeon).", "r²SCAN+SOC single point with density of states (8 atoms, 196 k-points, 1,568-point k-mesh for the density of states): 1.9 min on 16 vCPUs (Intel Xeon).", "Together these used 2.1 vCPU-hours."]}}